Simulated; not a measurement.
{"formula": "Rb3As2Cl9", "space_group": "P-3m1", "property": "Bader charges", "method": {"name": "r²SCAN+rVV10, with Bader's analysis of the density", "program": "our DFT code", "known_error": "In our tests on over 100 crystals, our DFT code's and VASP's mean charges of an element differed by 0.01 e in the median, and by about 0.3 e at most, in perchlorates, where our DFT code's match a calculation with all the electrons."}, "notes": ["Sites are numbered by element in the order of the structure's list, and are given only where an element's atoms differ by 0.05 e or more.", "A Bader charge is not an oxidation state: in a salt it's usually smaller, and in an alloy it also counts how the atoms share the space.", "Our own script averages the atoms' charges, and gives any maximum of the density on a bond between two like atoms of a non-metal or metalloid to those atoms.", "The remaining notes are on the crystal's structure and ground state.", "The gap of a halide in r²SCAN+rVV10 is typically 25 to 35% too narrow, by our tests."], "values": {"mean_charges_e": {"Rb": 0.89, "As": 1.36, "Cl": -0.6}, "charges_of_unlike_sites_e": {"Cl1": -0.65, "Cl2": -0.57}, "mean_basin_volumes_Å3": {"Rb": 28.1, "As": 13.7, "Cl": 30.5}}, "structure": {"cell": {"a": 7.143, "c": 8.752}, "sites": [["Rb", "1a", 0, 0, 0], ["Rb", "2d", "1/3", "2/3", 0.3229], ["As", "2d", "1/3", "2/3", 0.8086], ["Cl", "3e", 0.5, 0, 0], ["Cl", "6i", 0.1742, 0.8258, 0.6645]], "relaxed_in": "r²SCAN+rVV10", "starting_structure": "a calculated one, made by putting other elements into a structure from the Materials Project or the Crystallography Open Database and relaxing it with the learned potential PET-OMat"}, "ground_state": {"method": "r²SCAN+rVV10", "program": "our DFT code", "energy_above_hull_meV_per_atom": 0, "magnetic_order": "none"}, "run_times": {"this_property": ["Our DFT code, r²SCAN+rVV10 single point with Bader charges (14 atoms, 135 k-points): 46 s on 4 vCPUs (Intel Xeon)."]}}